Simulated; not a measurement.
{"property": "core-level binding energies and their shifts (XPS)", "surface": "AlN(0001), with three F for every four top Al atoms", "species": "AlCl3 (aluminium trichloride), adsorbed whole. 2 of its Cl are each bonded to 1 Al of the surface; its Al is bonded to 2 F of the surface. Within the slab 7 Al–F bonds opened and 3 Al–F bonds formed.", "structure_from": "r²SCAN+rVV10 in our DFT code relaxed it, after a search with a learned potential. It's the lowest structure found in which the adsorbate stays whole, but the search also met a lower product of a reaction. In that functional it lies at -3.79 eV from the clean slab and the free adsorbate.", "series": ["Core levels after adsorption of the methylaluminium chlorides on AlN(0001), with three F for every four top Al atoms, changing the number of Cl", "Core levels after adsorption of compounds of Al on AlN(0001), with three F for every four top Al atoms, changing the ligands", "Core levels after adsorption of AlCl3 on F-ended (0001) faces of semiconductors, changing the compound", "Core levels after adsorption of AlCl3 on AlN(0001), changing how the surface is ended"], "slab": "The slab was cut from the bulk crystal, with 4 bilayers, and H on three in four of the back's N atoms, which fills its bands. The lowest 2 bilayers and those H are held. The top's arrangement is the lowest in DFT of several that annealing with the learned potential PET-MAD-S proposed. Here its cell has 48 N, 49 Al, 9 H, 9 F and 3 Cl in all, on 1.00 nm², which makes 1.00 of the added species per nm². The slab is undoped, so the field of the crystal's spontaneous polarisation isn't screened by carriers. Its lowest empty level lies at its back, which narrows its gap and can take an adsorbate's electron. In the pattern that was calculated for this cell, two F in three lean into uneven bridges.", "definition": "A binding energy is the energy that takes one electron out of that atom's core shell, with the other electrons relaxed and the nuclei held, as in the main line of an X-ray photoelectron spectrum (XPS). It counts from the clean face's vacuum level, with the substrate's own lines held where they are on the clean face, as spectra are aligned in practice. A measured spectrum counts from the sample's Fermi level, and so lies several eV lower, so it's the distances between the lines here, the substrate's included, that compare with one. A shift is this line less the other, so that a positive one is a higher binding energy. Its initial-state part is the change in the depth of the shell's Kohn–Sham level without a hole, and its final-state part is the rest, which is negative where the hole is better screened. Satellites, multiplets and vibrations are left out.", "method": "Plane-wave PAW DFT in VASP 6.6.1, in r²SCAN, HSE06 and PBEsol, all on that one structure, with a cutoff of 450 eV, real-space projectors, Gaussian smearing of 0.05 eV, the Γ point, and the Coulomb kernel cut off across the vacuum. The PAW files are N_GW, Al_GW, H, F and Cl_GW. Each energy is the difference of two self-consistent total energies, with and without the hole (ΔSCF). The hole is spherical and has no spin, and the rest of the core is frozen. The runs have no spin. The electron leaves the slab. Our own classical correction turns the thin slab, with a hole in every cell, into a thick solid with one hole. It treats the hole as a charge in a layered dielectric (after Komsa and Pasquarello, Phys. Rev. Lett. 110, 095505, 2013), whose permittivity is the slab's own answer to a field in r²SCAN. With a hole the bands' fillings are held, with few or no empty bands, so VASP's warnings of too few bands and of their order are expected. The energy is minimised until a step gains under 3 meV, or for at most 16 steps (twice, if those still gain over 30), in PBEsol from the ground state's orbitals, and then in each other functional from the last one's. That aims at the state which grows out of the ground state, though where the hole pulls an empty level down, electrons can drift into it. Charges are Bader's, from critic2, and count the hole's own. They're only a rough guide to a shift, since a hole makes its atom's basin swell, and the border between two atoms of one element moves easily. So a species' gain of Bader electrons overstates what the hole draws from the slab, most of all where its atom is bonded to the surface. A bond here is a distance within about 0.4 Å of the sum of two covalent radii.", "scale": "The calculation gives only differences, so each functional is made to match one measured line of each element, which no shift depends on: Al 2p3/2 at 72.7 eV from the Fermi level in aluminium (as given by Preobrajenski et al., 2021), with HSE06 made to match r²SCAN on AlCl3 gas instead; Cl 2p3/2 at 207.39 eV in HCl gas (as given by Beach, 1985); F 1s at 694.31 eV in HF gas (as given by Beach, 1985); N 1s at 405.52 eV in NH3 gas (as given by Jana and Herbert, 2023). ", "known_errors": "Our lab check was on OH, water and small molecules on oxides, half of them on TiO₂. r²SCAN missed 14 measured shifts between two lines of one element in one sample by 0.30 eV on average, or 11% of their mean size (HSE06 by 0.31 eV and PBEsol by 0.29 eV), and by 1.1 at most, and had the right sign in 14 of the 14 of 0.2 eV or more. It missed 4 distances between lines of unlike elements by 0.34 eV on average, or 0.16% (HSE06 by 0.26 eV and PBEsol by 0.53 eV), and by 0.5 at most. That met our own marks. It had no case like this one, with such a species on this sort of substrate, so these values' errors may be larger. The scale of Al is set in a metallic crystal, and carries over to other materials less well. On such scales r²SCAN's binding energies of gases were off from measurements by -0.1 to +0.1 eV for Sn, -1.2 to -0.3 eV for Ti, -1.1 to -0.3 eV for Cr, +0.3 to +0.4 eV for Fe and +0.2 to +0.9 eV for Co (at most 0.3%), and no other element was tested. A distance between such a line and another element's has that error too, and shifts between like compounds should be surer. On the molecules by which we chose the PAW files, r²SCAN's shifts differed on average from those of all-electron PySCF, whose whole core relaxes, by 0.15 eV for Al (6%; 6 molecules; 0.09 eV in the final-state part alone), 0.09 eV for Cl (3%; 7 molecules; 0.03 eV in the final-state part alone), 0.03 eV for F (3%; 8 molecules; 0.01 eV in the final-state part alone) and 0.04 eV for N (1%; 8 molecules; 0.02 eV in the final-state part alone). In tests on a few insulators and semiconductors, a line moved by 0.03 eV on average and 0.16 at most with the holes twice as far apart, at the same coverage (21 holes, in PBEsol); by 0.03 eV on average and 0.10 at most with a thicker slab (9 holes, in PBEsol); by 0.01 eV on average and 0.08 at most with a finer k-mesh (15 holes, in PBEsol); by 0.03 eV on average and 0.13 at most with a cutoff of 600 eV and exact projectors (9 holes, in r²SCAN). Between our thin slabs of one compound, the distance of the substrate's own lines from each other varies by up to about 0.4 eV (0.7 in SrTiO₃). No shift of a surface species from a free molecule was checked against measurements, and such a one also has the error of the face's vacuum level. The lines are for this coverage, and include the field of the species in the other cells. In three PBEsol tests outside metals, a quarter of the coverage moved a line by 0.14 to 0.37 eV, or 14 to 27% of the species' change to the vacuum level. A line also depends on its structure: bonds 0.02 Å shorter moved one molecule's Hf 4f by 0.22 eV.", "doubts_on_the_structure": ["It counts as whole, but has 1 Al–Cl bond stretched by over 18%, and so has gone part of the way to a reaction."], "not_calculated": "The lines of 1 further sort of atom in or beside the species.", "substrate": {"about": "Its own lines are of a hole on one atom near the clean slab's middle, which is only 5 Å under its outermost atoms, moved by their initial-state shifts to the mean of that element's atoms there.", "doubt": "This polar slab has a field of its own, which tilted the inner levels by about 0.38 eV a bilayer in a PBEsol test of one ending. That lowers the top's lines against the substrate's own by roughly 0.55 eV, which isn't taken out, and can be most of a shift.", "binding_energy_eV": {"Al 2p3/2": {"r²SCAN": 80.04, "HSE06": 80.06, "PBEsol": 79.88}, "N 1s": {"r²SCAN": 403.33, "HSE06": 403.48, "PBEsol": 403.47}}, "standard_deviation_of_those_atoms'_levels_in_r²SCAN_eV": {"Al": 0.25, "N": 0.09}, "electronic_permittivity_in_the_slab's_middle_in_r²SCAN": 4.3, "change_of_the_vacuum_level_from_the_clean_face's_in_r²SCAN_eV": 0.86}, "lines": [{"line": "Al 2p3/2", "atom": "Al1", "which_is": "Al in AlCl3, bonded to 3 Cl, and to 2 F of the surface", "atoms_like_it_with_itself": 1, "bond_lengths_ang": {"Cl": [2.05, 2.39, 2.56], "surface F": [1.76, 1.77]}, "height_over_the_clean_face's_outermost_heavy_atom_ang": 0.9, "binding_energy_eV": {"r²SCAN": 82.46, "HSE06": 82.49, "PBEsol": 82.14}, "shifts": [{"from": "the substrate's own line", "eV": {"r²SCAN": 2.42, "HSE06": 2.43, "PBEsol": 2.26}, "initial-state_part_in_r²SCAN_eV": 1.71, "final-state_part_in_r²SCAN_eV": 0.71}, {"from": "free AlCl3's Al bonded to 3 Cl", "eV": {"r²SCAN": -0.18, "HSE06": -0.15, "PBEsol": -0.26}, "initial-state_part_in_r²SCAN_eV": 0.82, "final-state_part_in_r²SCAN_eV": -1.0}], "in_r²SCAN": {"bader_charge_without_and_with_the_hole_e": [2.46, 2.72], "species'_gain_of_bader_electrons_with_the_hole": 0.22, "correction_for_the_hole's_images_already_included_eV": 3.58}}, {"line": "Cl 2p3/2", "atom": "Cl2", "which_is": "Cl in AlCl3, bonded to Al, and to Al of the surface", "atoms_like_it_with_itself": 1, "bond_lengths_ang": {"Al": [2.56], "surface Al": [2.21]}, "height_over_the_clean_face's_outermost_heavy_atom_ang": 0.5, "binding_energy_eV": {"r²SCAN": 205.3, "HSE06": 205.31, "PBEsol": 205.3}, "shifts": [{"from": "free AlCl3's Cl bonded to Al", "eV": {"r²SCAN": -1.13, "HSE06": -1.12, "PBEsol": -1.14}, "initial-state_part_in_r²SCAN_eV": 0.32, "final-state_part_in_r²SCAN_eV": -1.45}], "in_r²SCAN": {"bader_charge_without_and_with_the_hole_e": [-0.79, -0.01], "species'_gain_of_bader_electrons_with_the_hole": 0.17, "correction_for_the_hole's_images_already_included_eV": 3.4}}, {"line": "Cl 2p3/2", "atom": "Cl3", "which_is": "Cl in AlCl3, bonded to Al, and to Al of the surface", "atoms_like_it_with_itself": 1, "bond_lengths_ang": {"Al": [2.39], "surface Al": [2.24]}, "height_over_the_clean_face's_outermost_heavy_atom_ang": 0.5, "binding_energy_eV": {"r²SCAN": 205.69, "HSE06": 205.71, "PBEsol": 205.67}, "shifts": [{"from": "free AlCl3's Cl bonded to Al", "eV": {"r²SCAN": -0.74, "HSE06": -0.72, "PBEsol": -0.77}, "initial-state_part_in_r²SCAN_eV": 0.68, "final-state_part_in_r²SCAN_eV": -1.42}], "in_r²SCAN": {"bader_charge_without_and_with_the_hole_e": [-0.79, -0.02], "species'_gain_of_bader_electrons_with_the_hole": 0.17, "correction_for_the_hole's_images_already_included_eV": 3.4}}, {"line": "Cl 2p3/2", "atom": "Cl4", "which_is": "Cl in AlCl3, bonded to Al", "atoms_like_it_with_itself": 1, "bond_lengths_ang": {"Al": [2.05]}, "height_over_the_clean_face's_outermost_heavy_atom_ang": 3.0, "binding_energy_eV": {"r²SCAN": 205.23, "HSE06": 205.25, "PBEsol": 205.29}, "shifts": [{"from": "free AlCl3's Cl bonded to Al", "eV": {"r²SCAN": -1.2, "HSE06": -1.18, "PBEsol": -1.15}, "initial-state_part_in_r²SCAN_eV": -0.3, "final-state_part_in_r²SCAN_eV": -0.9}], "in_r²SCAN": {"bader_charge_without_and_with_the_hole_e": [-0.75, 0.08], "species'_gain_of_bader_electrons_with_the_hole": 0.12, "correction_for_the_hole's_images_already_included_eV": 3.84}}, {"line": "Al 2p3/2", "atom": "Al5", "which_is": "surface Al bonded to 3 N, and to Cl of the species", "atoms_like_it_with_itself": 2, "bond_lengths_ang": {"N": [1.89, 1.9, 1.9], "species Cl": [2.21]}, "height_over_the_clean_face's_outermost_heavy_atom_ang": -1.7, "binding_energy_eV": {"r²SCAN": 80.21, "HSE06": 80.23, "PBEsol": 80.02}, "shifts": [{"from": "the substrate's own line", "eV": {"r²SCAN": 0.17, "HSE06": 0.17, "PBEsol": 0.14}, "initial-state_part_in_r²SCAN_eV": 0.07, "final-state_part_in_r²SCAN_eV": 0.1}], "in_r²SCAN": {"bader_charge_without_and_with_the_hole_e": [2.4, 2.63], "range_of_the_like_atoms'_initial-state_shifts_from_this_one_eV": [0.0, 0.1], "correction_for_the_hole's_images_already_included_eV": 3.14}}, {"line": "F 1s", "atom": "F6", "which_is": "surface F bonded to Al, and to Al of the species", "atoms_like_it_with_itself": 2, "bond_lengths_ang": {"Al": [1.78], "species Al": [1.76]}, "height_over_the_clean_face's_outermost_heavy_atom_ang": -0.1, "binding_energy_eV": {"r²SCAN": 693.55, "HSE06": 693.48, "PBEsol": 693.39}, "in_r²SCAN": {"bader_charge_without_and_with_the_hole_e": [-0.89, -0.08], "correction_for_the_hole's_images_already_included_eV": 3.33}}, {"line": "Al 2p3/2", "atom": "Al7", "which_is": "surface Al bonded to F and 3 N", "atoms_like_it_with_itself": 2, "bond_lengths_ang": {"F": [1.66], "N": [1.87, 1.88, 1.9]}, "height_over_the_clean_face's_outermost_heavy_atom_ang": -1.8, "binding_energy_eV": {"r²SCAN": 79.57, "HSE06": 79.58, "PBEsol": 79.4}, "shifts": [{"from": "the substrate's own line", "eV": {"r²SCAN": -0.48, "HSE06": -0.48, "PBEsol": -0.48}, "initial-state_part_in_r²SCAN_eV": -0.88, "final-state_part_in_r²SCAN_eV": 0.4}], "in_r²SCAN": {"bader_charge_without_and_with_the_hole_e": [2.43, 2.8], "range_of_the_like_atoms'_initial-state_shifts_from_this_one_eV": [0.0, 0.19], "correction_for_the_hole's_images_already_included_eV": 3.09}}, {"line": "Al 2p3/2", "atom": "Al8", "which_is": "surface Al bonded to 3 N and F", "atoms_like_it_with_itself": 1, "bond_lengths_ang": {"N": [1.86, 1.87, 1.93], "F": [1.9]}, "height_over_the_clean_face's_outermost_heavy_atom_ang": -1.8, "binding_energy_eV": {"r²SCAN": 80.88, "HSE06": 80.93, "PBEsol": 80.67}, "shifts": [{"from": "the substrate's own line", "eV": {"r²SCAN": 0.84, "HSE06": 0.87, "PBEsol": 0.79}, "initial-state_part_in_r²SCAN_eV": 0.55, "final-state_part_in_r²SCAN_eV": 0.29}], "in_r²SCAN": {"bader_charge_without_and_with_the_hole_e": [2.43, 2.69], "correction_for_the_hole's_images_already_included_eV": 3.06}}, {"line": "F 1s", "atom": "F9", "which_is": "surface F bonded to Al", "atoms_like_it_with_itself": 5, "bond_lengths_ang": {"Al": [1.65]}, "height_over_the_clean_face's_outermost_heavy_atom_ang": 0.0, "binding_energy_eV": {"r²SCAN": 690.18, "HSE06": 690.11, "PBEsol": 690.17}, "in_r²SCAN": {"bader_charge_without_and_with_the_hole_e": [-0.85, 0.0], "range_of_the_like_atoms'_initial-state_shifts_from_this_one_eV": [-0.29, 0.19], "correction_for_the_hole's_images_already_included_eV": 3.29}}], "agreement_of_the_functionals": {"shifts_whose_sign_they_agree_on": 8, "shifts_whose_sign_they_disagree_on": 0, "their_mean_span": "0.06 eV, or 7% of the shifts' mean size"}, "clean_face's_top_atoms'_binding_energies_in_r²SCAN_eV": ["F bonded to Al, 0.0 Å deep: 690.78", "Al bonded to 3 N and 2 F, 1.7 Å deep: 81.33", "F bonded to 2 Al, 0.5 Å deep: 692.13", "Al bonded to F and 3 N, 1.7 Å deep: 80.08", "Al bonded to F and 3 N, 1.8 Å deep: 80.69"], "structure": {"about": "In Å, with z along the outward normal. The atoms with lines are numbered, and the rest of the species and the slab's nearest atoms follow.", "cell_ang": [[10.752, 0.0, 0.0], [-5.376, 9.311, 0.0], [0.0, 0.0, 24.0]], "atoms": ["Al1 0.00 0.00 0.00", "Cl2 -1.28 -2.17 -0.46", "Cl3 1.14 2.05 -0.43", "Cl4 -0.05 -0.08 2.04", "Al5 -1.38 -2.41 -2.65", "F6 1.19 -0.79 -1.03", "Al7 1.30 -3.95 -2.73", "Al8 1.11 -7.01 -2.73", "F9 3.82 -5.66 -0.98", "Al 3.93 -5.50 -2.63", "F 1.07 -4.13 -1.10", "F -1.30 0.65 -1.00", "Al 1.31 -0.86 -2.80", "N 0.43 -5.44 -3.46", "N 3.09 -3.96 -3.31", "N 0.35 -8.61 -3.30", "N 0.39 -2.39 -3.30", "N -2.23 -4.02 -3.19", "N -2.30 -0.88 -3.30", "F -0.26 -6.61 -1.47", "N 2.97 -7.08 -3.23", "Al 1.26 2.25 -2.66", "Al -1.26 -5.61 -2.72", "N 0.36 0.70 -3.29", "F -1.62 -8.83 -0.99", "N 0.36 3.79 -3.25", "N 3.07 -0.87 -3.33", "Al 3.08 -3.96 -5.17", "Al 0.37 -8.62 -5.17", "Al -1.43 -8.64 -2.62", "Al 0.38 -2.41 -5.18", "Al 0.39 -5.49 -5.28", "Al -2.29 -3.98 -5.12"]}, "run_times": ["the ground state of a slab in VASP, in PBEsol and then r²SCAN and then HSE06, with its answer to a field (118 atoms): 1,035 s on 16 vCPUs (Intel Xeon).", "a core hole of a slab in VASP, in PBEsol and then r²SCAN and then HSE06, 9 runs (118 atoms): 344 to 616 s each on 16 vCPUs (AMD EPYC, Intel Xeon)."]}